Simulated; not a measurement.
{"formula": "Cs2KAmCl6", "space_group": "Fm-3m", "property": "refractive index and optical absorption", "method": {"name": "r²SCAN+rVV10 by independent particles, moved to HSE06's gap, without excitons, local fields, phonons or spin–orbit coupling", "program": "dft", "known_error": "We have no test on magnets, and in our tests on 54 other crystals with direct gaps over 1.2 eV, it missed the refractive index measured below the gap by 3% on average."}, "notes": ["Spin–orbit coupling, which is left out, splits a partly filled f shell, and may change the gap and this spectrum markedly.", "The onsets share the error of HSE06's gap. We have no test on such magnets, and in our tests on four magnetic dioxides of actinides HSE06 missed the measured gap by 0.3 eV on average.", "The remaining notes are on the crystal's structure and ground state.", "Nearly all the compounds of Am from which the hull is built are copies of like elements' compounds, so a missing competing phase is likelier than usual.", "A partly filled 5f shell has several states in r²SCAN, and a calculation can end in one that is up to 0.1 eV per atom above the lowest, with another gap and another ranking of the magnetic orders. In our tests against measurement, r²SCAN bound trivalent americium too weakly, by about 0.8 eV for each Am atom, and tetravalent by 0.4. So it can make americium divalent where it really isn't.", "The ground state's moments on americium are the spins alone, without the orbital moments that spin–orbit coupling brings. In trivalent americium, the usual kind, the orbital moment cancels the spin, so americium may really have no moment.", "r²SCAN puts the filled 5f levels of americium too high and the empty ones too low, so the real gap may be much wider than r²SCAN's, as it was by 1.5 to 2 eV in our tests of three dioxides.", "With spin–orbit coupling a gap in r²SCAN+rVV10 is usually too narrow, so it needn't be nearer the real one than the gap without.", "r²SCAN+rVV10 can choose the wrong magnetic order, or give one to a crystal that really has none."], "caution": "Some of these results are doubtful; see the notes after them.", "structure": {"cell": {"a": 11.209}, "sites": [["Cs", "8c", 0.25, 0.25, 0.25], ["K", "4a", 0, 0, 0], ["Am", "4b", 0.5, 0.5, 0.5], ["Cl", "24e", 0.2605, 0, 0]], "relaxed_in": "r²SCAN+rVV10", "starting_structure": "a guess, made by putting other elements into another crystal's structure, with its cell estimated from like compounds, by learned potentials and a fit to DFT's volumes"}, "values": {"refractive_index_at_long_wavelengths": 1.59, "electronic_permittivity": 2.52, "refractive_index_at_589_nm": 1.6, "abbe_number": 46, "onset_of_direct_absorption_at_1_per_μm_eV": 3.2, "onset_above_band_gap_eV": 0.1, "onset_of_direct_absorption_at_10_per_μm_eV": 6.49, "direct_absorption_at_589_nm_per_μm": 0, "efficiency_of_an_ideal_solar_cell_0.5_μm_thick_by_direct_absorption_percent": 0.7}, "ground_state": {"method": "r²SCAN+rVV10", "program": "dft", "energy_above_hull_meV_per_atom": 30, "magnetic_order": "ferromagnetic", "kind_of_order_is_decided_in_this_method": false}, "notes_on_the_results": {"notes": ["Every transition is moved up by 2.47 eV, which makes the least direct gap 3.20 eV, as in HSE06. The band gap in HSE06 is 3.10 eV, and without phonons nothing is absorbed between the two.", "The transition across r²SCAN+rVV10's least direct gap, at L, is forbidden or nearly so: its Kane energy 2|p|²/m is under 0.01 eV. No transition at that point up to 3.0 eV higher has a mean Kane energy of 1 eV.", "Up to 10 eV, the mean ε₂, smoothed by 0.1 eV, has peaks of 0.23 at 5.2 eV, 0.89 at 7.0 eV, 0.85 at 7.6 eV and 0.71 at 8.6 eV.", "Sunlight (AM1.5G) offers 1.4 mA/cm² above the band gap of 3.10 eV, of which a film 500 nm thick on a mirror, with no reflection at its front, absorbs 0.3 by direct transitions. With only the radiative loss of a perfect absorber with that gap, a film's efficiency would be 0.7%. That is as uncertain as the absorption near the edge.", "The shift exceeds the gap that it corrects, so the strength of the absorption near the edge is uncertain. Where that absorption is strong, the index is uncertain too, even at long wavelengths. In a magnet one shift for all transitions is crude, and those within an ion's own shell, which colour many such crystals, are missing. Its magnetic order, with its orbitals, has less symmetry than the given structure, and so adds to any difference between polarisations. Domains, or warmth, would average that part out. With Am, spin–orbit coupling could lower the edge by anything from almost nothing to about 1.2 eV, and no value from this spectrum is corrected for that. If p, d or f levels of Am form a band edge, spin–orbit coupling mixes them, which can brighten a weak or forbidden transition, though not one that parity forbids. r²SCAN+rVV10 misplaces the f levels of Am, so the transitions from or to them are unreliable.", "The order of its spins splits polarisations that the given structure makes alike, so the spread of the onsets is unsure, and the birefringence may owe something to that order.", "The remaining notes are on the crystal's structure and ground state.", "The magnetic order is undecided, since the lowest states are too close to rank with confidence.", "A distortion to a lower symmetry strains the crystal by up to 1.5%, which is averaged out in the structure that is given."]}, "run_times": {"this_property": ["HSE06 single point with band energies, 2 runs (10 atoms, 3×3×3 k-mesh, bands at 3 k-points, spin-polarised): 70 s to 3.0 min each on 16 vCPUs.", "PBEsol+U single point, 2 runs (10 atoms, 2×2×2 k-mesh, spin-polarised): 14 to 15 s each on 4 vCPUs (Intel Xeon).", "PBEsol+U search for the lowest filling of the orbitals (10 atoms, 2×2×2 k-mesh, spin-polarised, light settings): 51 s on 4 vCPUs (Intel Xeon).", "r²SCAN+rVV10 single point with independent-particle optics, 2 runs (10 atoms, 5×5×5 k-mesh, spin-polarised): 23 s (1 k-point for the optics, 30 empty bands) and 7.4 min (73 empty bands, k·p interpolation between the k-points) on 16 vCPUs.", "Together these used 3.3 vCPU-hours."]}}